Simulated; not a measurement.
{"formula": "ScAlTeO6", "space_group": "P-31c", "property": "point defect", "of": {"defect": "Te vacancy"}, "method": {"name": "HSE06 supercell at one k-point, with the atoms held where r²SCAN left them after a search in PBEsol, and corrected for its size", "program": "VASP 6.6.1, with our DFT code for the band gap and the permittivities, and pydefect 0.10.1 for the correction", "known_error": "This sort of defect wasn't checked systematically, but donors' levels deeper than 0.1 eV were 0.3 eV from measured ones on average, and anion vacancies' 0.5 eV; it binds localised holes less deeply than our study in r²SCAN, by up to 2 eV in the widest gaps."}, "notes": ["Charges from +4 to −6 were calculated, in a supercell of 72 atoms whose images lie 9.9 Å apart. There, at one mean-value k-point, away from Γ, VASP relaxed 80 defect structures with PBEsol, and then, with r²SCAN, the best at each charge that the defect held. A relaxation stops, often at its first step in the second functional, once it is predicted to gain under 4 meV more in the first or 8 meV in the second, and that gain is counted. One that runs out of steps may have up to 50 meV left. The size correction (after Kumagai and Oba) uses a static permittivity of 13.3 to 13.4 by axis.", "Only the nearest neighbours are listed, so longer bonds may be left out.", "The remaining notes are on the crystal's structure and ground state.", "The gap in r²SCAN is typically 20 to 30% too narrow, by our tests."], "caution": "Some of these results are doubtful; see the notes after them.", "values": {"host_band_gap_eV": 5.29, "stable_charges": null, "transition_levels": [{"charges": "+3/+1", "above_valence_band_eV": 1.47, "below_conduction_band_eV": 3.82}, {"charges": "+1/0", "above_valence_band_eV": 1.93, "below_conduction_band_eV": 3.37}, {"charges": "0/-2", "above_valence_band_eV": null, "below_conduction_band_eV": null}, {"charges": "-2/-4", "above_valence_band_eV": null, "below_conduction_band_eV": null}, {"charges": "-4/-6", "above_valence_band_eV": null, "below_conduction_band_eV": null}]}, "structure": {"cell": {"a": 4.957, "c": 9.149}, "sites": [["Sc", "2b", 0, 0, 0], ["Al", "2c", "1/3", "2/3", 0.25], ["Te", "2d", "2/3", "1/3", 0.25], ["O", "12i", 0.0026, 0.355, 0.1361]], "relaxed_in": "r²SCAN", "starting_structure": "a calculated one from the Alexandria database"}, "ground_state": {"method": "r²SCAN", "program": "our DFT code", "energy_above_hull_meV_per_atom": 24, "magnetic_order": "none"}, "notes_on_the_results": {"notes": ["VASP then ran HSE06 on twelve of the defect's structures and on the perfect cell, with the atoms held. Those are the states that were stable in r²SCAN or might become so, and the hybrid hasn't tested any other charge. The valence-band top is the perfect cell's highest level, moved by r²SCAN's step from its k-point to the true top, and the gap of 5.3 eV is HSE06's by our DFT code. These values leave out spin–orbit coupling, which hardly changes the ground state's gap.", "A hybrid can put a charge's structures and spins in another order than r²SCAN does, and tends to favour bonds between anions. So any other one that r²SCAN had relaxed was to be repeated too, if by r²SCAN's differences of energy it would come within 0.2 eV of being stable in HSE06, or within 0.8 eV where it has more such bonds than r²SCAN's choice. That added one run, at a charge of +3, but that changes none of the stable states.", "The level (+3/+1) lies 1.47 eV above the valence-band top and 3.82 eV below the conduction-band bottom. It takes more than one electron at once (negative U), and there the charge +2 lies 0.19 eV higher. (+1/0) lies 1.93 eV above the valence-band top and 3.37 eV below the conduction-band bottom.", "At a charge of −6, its 6 nearest O (at first 1.92 Å away) move about 0.25 Å outwards. At a charge of −4, its 6 nearest O (at first 1.92 Å away) move by up to 0.3 Å outwards and 0.2 Å inwards, and two O have formed a bond of 1.48 Å. At a charge of −2, one O atom nearby moves 1.7 Å, into the empty site, and then has 2 O at 1.43 to 1.51 Å. At a charge of 0, its 6 nearest O (at first 1.92 Å away) move about 0.15 Å inwards, and 6 atoms have between them formed 3 O–O bonds of 1.48 Å. At a charge of +1, with one unpaired electron and 93% of the atoms' spin on two O, its 6 nearest O (at first 1.92 Å away) move about 0.2 Å inwards, and 6 atoms have between them formed 3 O–O bonds of 1.35 to 1.50 Å.", "At a charge of +3, HSE06 leaves a force of 1.6 eV/Å, net of any in the perfect cell, on an atom, so that state might gain up to some tenths of an eV by relaxing. With self-interaction taken out, the study in r²SCAN traps a hole 3.66 eV from the valence-band top, at a charge of −5. Methods can differ by half an eV or more on such a carrier, even on one structure.", "At a charge of 0 at least one starting structure didn't settle, or rearranged the whole cell, and is left out. At a charge of −4 or above, the vacancy's holes can bond the anions around it in many ways. So further starting structures brought those anions together, or moved one towards the empty site. The most promising new structures, if any, were also relaxed in r²SCAN, and count where it finds them clearly lower. A still lower one isn't ruled out. At a charge of −6 the correction for the cell's size is 8.3 eV. It takes the charge as a point, and hasn't been tested here at so high a charge, so what rests on that state is less sure than usual.", "The study in r²SCAN has these doubts, which the hybrid hasn't tested. With the Fermi level at the conduction-band bottom, Al on Te's site and a distant vacancy of Al together cost 5.6 eV less, so there this vacancy may turn into such a pair.", "HSE06 often makes so wide a gap too narrow, by a few tenths of an eV or, in the widest, by over 2 eV, so levels may lie further from one edge or both than is given, and one just inside the true gap may be missed.", "Separate calculations, on this crystal or similar ones, suggest that, at a charge of −2, −3, −4, −5 or −6, the vacancy may have a lower structure than this search found. So the values that this is estimated to change most aren't given, and others may be off by some tenths of an eV. The other values and notes are for the structures that were found, which may persist behind a barrier that wasn't calculated."]}, "run_times": {"this_property": ["Our DFT code, r²SCAN single point (18 atoms, 75 k-points): 7 s on 4 vCPUs (AMD EPYC).", "Our DFT code, HSE06 single point with band energies (18 atoms, 32 k-points, bands at 3 k-points): 35 s on 16 vCPUs (AMD EPYC).", "Our DFT code, r²SCAN single point with band energies (18 atoms, 144 k-points, bands at 4 k-points): 12 s on 4 vCPUs (AMD EPYC).", "Our DFT code, r²SCAN DFPT Γ-point phonons, permittivity and Born charges with their ground state (18 atoms, 75 k-points, further k-points of its own for the field's response): 35 s on 16 vCPUs (AMD EPYC).", "pydefect, finite-size charge corrections, 113 runs: 1 to 3 s each on 4 vCPUs, summing to 4.1 min.", "Its runs, timed or not, include those on the perfect crystal, and the semilocal search for the defect's structures."]}}